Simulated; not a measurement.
{"formula": "Si", "space_group": "P222_1", "property": "band gap under pressure", "method": {"name": "r²SCAN, from cells of slightly less and more volume with the shape and atoms relaxed, at 0 K", "program": "dft", "known_error": "In our tests of r²SCAN on nine mostly stiff crystals without moments, the gap's dE/d ln V was on average 1.0 eV from the measured one and its dE/dP 7 meV per GPa, though a soft crystal's error per GPa can be many times that."}, "values": {"gap_slope_with_pressure_meV_per_GPa": -15.0, "gap_slope_with_log_volume_eV": 1.35, "least_direct_gap_slope_with_log_volume_eV": 1.29, "hydrostatic_bulk_modulus_GPa": 90.0}, "measured": ["Measured on Si (Fd-3m): bulk modulus 99 GPa (experimental reference value).", "Measured on Si (Fd-3m): bulk modulus 98.8 GPa (300 K).", "Measured on Si (Fd-3m): bulk modulus 98 GPa (isothermal).", "Measured on Si (diamond, Fd-3m): pressure slope of the gap -14.1 meV/GPa (300 K).", "Measured on Si (Fd-3m): pressure slope of the gap -14.1 meV/GPa (indirect)."], "structure": {"cell": {"a": 5.422, "b": 12.954, "c": 5.316}, "sites": [["Si", "2a", 0.2366, 0, 0], ["Si", "2c", 0, 0.312, 0.25], ["Si", "2c", 0, 0.8871, 0.25], ["Si", "2d", 0.5, 0.0986, 0.25], ["Si", "2d", 0.5, 0.6746, 0.25], ["Si", "4e", 0.1555, 0.4152, 0.9187], ["Si", "4e", 0.2687, 0.2118, 0.4929]], "relaxed_in": "r²SCAN", "starting_structure": "a calculated one from the Open Quantum Materials Database"}, "ground_state": {"method": "r²SCAN", "program": "dft", "energy_above_hull_meV_per_atom": 60, "band_gap_eV": 1.04, "magnetic_order": "none"}, "notes_on_the_results": {"notes": ["With 2% less and more volume (steps of 0.02 in ln V), and the shape and atoms relaxed, the pressure changes by +1.87 and −1.73 GPa, which is a bulk modulus of 90.0 GPa. Each 1% of volume changes a by 0.32%, b by 0.31% and c by 0.36%.", "The r²SCAN gap changes by −28 meV when squeezed and by +27 meV when stretched, so dE/d ln V is 1.35 eV and dE/dP is −15.0 meV per GPa.", "The least direct gap changes by −27 meV when squeezed and by +25 meV when stretched, so its dE/d ln V is 1.29 eV and its dE/dP is −14.4 meV per GPa.", "The remaining notes are on the crystal's structure and ground state.", "The crystal lies 60 meV per atom above another structure of this formula, a measured one (COD 4104917) in space group Fd-3m.", "At its size, the gap in r²SCAN is typically 20 to 40% too narrow, by our tests, and can be under half the real one."]}, "run_times": {"this_property": ["r²SCAN relaxation in a fixed cell, 6 runs (18 atoms, 100 k-points): from 18 s (3 steps) to 29 s (4 steps) on 16 vCPUs (Intel Xeon), summing to 2.3 min.", "r²SCAN single point with band energies, 3 runs (18 atoms, 36 k-points, bands at 34 k-points): 9 to 18 s each on 16 vCPUs (Intel Xeon), summing to 38 s.", "Together these used 47 vCPU-minutes."]}}